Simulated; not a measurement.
{"formula": "TlInUCl6", "space_group": "P-31c", "property": "refractive index and optical absorption", "method": {"name": "r²SCAN+U by independent particles, moved to HSE06's gap, without excitons, local fields, phonons or spin–orbit coupling", "program": "dft", "known_error": "We have no test on magnets, and in our tests on 54 other crystals with direct gaps over 1.2 eV, it missed the refractive index measured below the gap by 3% on average."}, "notes": ["In a magnet one shift for all transitions is crude, and those within an ion's own shell, which colour many such crystals, are missing. With Tl and uranium, spin–orbit coupling could lower the edge by anything from almost nothing to about 1.2 eV, and no value from this spectrum is corrected for that. If p, d or f levels of Tl and uranium form a band edge, spin–orbit coupling mixes them, which can brighten a weak or forbidden transition, though not one that parity forbids, and can shrink the spread between polarisations. r²SCAN+U misplaces the f levels of uranium, so the transitions from or to them are unreliable.", "Spin–orbit coupling, which is left out, splits a partly filled f shell, and may change the gap and this spectrum markedly.", "The onsets share the error of HSE06's gap. We have no test on such magnets, and in our tests on four magnetic dioxides of actinides HSE06 missed the measured gap by 0.3 eV on average.", "The remaining notes are on the crystal's structure and ground state.", "The ground state's moments on uranium are the spins alone, without the orbital moments that spin–orbit coupling brings. The real moments on uranium, and their order, may be quite different, or they may vanish.", "In our tests on UO₂, CeO₂ and CeF₃, the gap in r²SCAN+U was about 1 to 3 eV too narrow (against the measured gaps in Chen and Kaltsoyannis, J. Phys. Chem. C 126, 11426, 2022; Lukens et al., Chemical Science, 2023; and Itoh et al., Journal of Luminescence, 2009).", "With spin–orbit coupling a gap in r²SCAN+U is usually too narrow, so it needn't be nearer the real one than the gap without.", "r²SCAN+U can choose the wrong magnetic order, or give one to a crystal that really has none."], "caution": "Some of these results are doubtful; see the notes after them.", "values": {"refractive_index_at_long_wavelengths": 1.81, "electronic_permittivity": 3.27, "refractive_index_at_589_nm": 1.86, "refractive_index_at_589_nm_by_polarisation": {"across c": 1.88, "along c": 1.81}, "birefringence_at_long_wavelengths": 0.064, "birefringence_at_589_nm": 0.075, "abbe_number": null, "onset_of_direct_absorption_at_1_per_μm_eV": 3.38, "onset_above_band_gap_eV": 0.69, "onset_of_direct_absorption_at_10_per_μm_eV": 5.06, "direct_absorption_at_589_nm_per_μm": 0, "efficiency_of_an_ideal_solar_cell_0.5_μm_thick_by_direct_absorption_percent": 2.7}, "structure": {"cell": {"a": 7.752, "c": 12.257}, "sites": [["Tl", "2b", 0, 0, 0], ["In", "2c", "1/3", "2/3", 0.25], ["U", "2d", "2/3", "1/3", 0.25], ["Cl", "12i", 0.0511, 0.3886, 0.6274]], "relaxed_in": "r²SCAN+U (U = 1 eV on uranium)", "starting_structure": "a calculated one from the Alexandria database"}, "ground_state": {"method": "r²SCAN+U", "program": "dft", "energy_above_hull_meV_per_atom": 76, "magnetic_order": "ferromagnetic", "kind_of_order_is_decided_in_this_method": false}, "notes_on_the_results": {"notes": ["Every transition is moved up by 1.21 eV, which makes the least direct gap 2.74 eV, as in HSE06. The band gap in HSE06 is 2.69 eV, and without phonons nothing is absorbed between the two.", "The transition across r²SCAN+U's least direct gap, at Γ, is forbidden or nearly so: its Kane energy 2|p|²/m is under 0.01 eV. The first transition at that point whose mean Kane energy is 1 eV or more lies 2.34 eV higher.", "Direct absorption that is under 1 per μm, but can still matter in a thick piece, begins at the least direct gap of 2.74 eV.", "Some polarisation reaches 1 per μm at 3.36 eV, but from 3.71 to 3.91 eV none does, and only at 4.35 eV do they all. By axis, it is first reached at 3.36 eV across c and 4.35 eV along c. In between, the strongest absorption falls back to 0.03 per μm, at 3.85 eV.", "Up to 10 eV, the mean ε₂, smoothed by 0.1 eV, has peaks of 0.15 at 3.5 eV, 0.47 at 4.5 eV, 4.0 at 6.3 eV and 5.8 at 7.9 eV.", "The mean index rises by 0.0388 from 656 to 486 nm, for an Abbe number of 22.1, which doesn't count, since the crystal absorbs at or near those wavelengths.", "Sunlight (AM1.5G) offers 4.1 mA/cm² above the band gap of 2.69 eV, of which a film 500 nm thick on a mirror, with no reflection at its front, absorbs 1.3 by direct transitions. With only the radiative loss of a perfect absorber with that gap, a film's efficiency would be 2.7%.", "A weaker band lies below the main absorption, and the onset at 1 per μm may be either's.", "The remaining notes are on the crystal's structure and ground state.", "The magnetic order is undecided, since the lowest states are too close to rank with confidence. The spins lie 7.6 Å or more apart and hardly couple, so they would be paramagnetic at all but the lowest temperatures.", "The gap depends on the order: in r²SCAN+U and on the same k-points, another state, with opposed spins and no net moment, has a gap that is 0.13 eV wider."]}, "run_times": {"this_property": ["HSE06 single point with band energies (18 atoms, 18 k-points, bands at 2 k-points, spin-polarised): 27 min on 16 vCPUs (Intel Xeon).", "HSE06 single point with band energies (18 atoms, 18 k-points, bands at 2 k-points, spin-polarised): 4.0 min on 32 vCPUs (Intel Xeon).", "PBEsol+U single point, 2 runs (18 atoms, 2×2×2 k-mesh, spin-polarised): 30 to 34 s each on 4 vCPUs (Intel Xeon).", "PBEsol+U search for the lowest filling of the orbitals (18 atoms, 2×2×2 k-mesh, spin-polarised, light settings): 2.3 min on 4 vCPUs (Intel Xeon).", "r²SCAN+U single point with independent-particle optics, 2 runs (18 atoms, 75 k-points, spin-polarised): 43 s (1 k-point for the optics, 61 empty bands) and 15 min (133 empty bands, k·p interpolation between the k-points) on 16 vCPUs (Intel Xeon).", "Together these used 14 vCPU-hours."]}}